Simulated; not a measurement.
{"formula": "Pd7Au2", "space_group": "P-31m", "property": "orbital make-up of the electronic states", "method": {"name": "r²SCAN, with Löwdin's projections of the states", "program": "our DFT code", "known_error": "In our tests on 61 crystals, our DFT code and VASP agreed within 0.05 eV on a centre and 1 point on a share nine times in ten, but another choice of orbitals often changes a share by 10 to 60% of itself, and typically moves a centre by 0.1 eV, or by 0.3 for an early metal's d and 0.7 for a metal's p."}, "notes": ["Our DFT code projects the states on free atoms' orbitals, made orthogonal by Löwdin's method, and our own script averages over energy, so counts and shares are approximate.", "A shell's centre is the mean energy of the middle 80% of its filled states, over all its element's atoms, and its marks are the means around their 10% and 90% points. Its count includes its share of the bonds, so a formally empty shell has one too.", "Energies are from the Fermi level, and states are counted down to −12 eV. A shell may have gaps between its marks, so its centre is a mean and needn't be a level. Weight in a distant band can pull a mark far out, and the centre too.", "Densities of states are of both spins, and are converged to about 5%, except beside narrow peaks and in dips. Those at the Fermi level are averaged over about 0.1 eV, so beside a steep edge they take in its tail.", "The rest of the states lies in shells that aren't named, such as most elements' outer s, or in no orbital, as between the atoms. Most metals' empty p shells aren't projected on, so their neighbours' counts and shares take in part of that weight.", "These states are calculated without spin–orbit coupling, which would split Au 5d."], "caution": "The crystal's structure or ground state is in some doubt; see the notes after the results.", "structure": {"cell": {"a": 4.844, "c": 6.874}, "sites": [["Pd", "1a", 0, 0, 0], ["Pd", "6k", 0.3319, 0, 0.3368], ["Au", "2c", "1/3", "2/3", 0]], "relaxed_in": "r²SCAN", "starting_structure": "a calculated one from the Alexandria database"}, "values": {"filled_shells": {"Pd 4d": {"electrons_per_atom": 9.3, "centre_eV": -2.33, "lower_mark_eV": -4.5, "upper_mark_eV": -0.4}, "Au 5d": {"electrons_per_atom": 9.7, "centre_eV": -4.06, "lower_mark_eV": -5.7, "upper_mark_eV": -1.4}}, "states_at_the_fermi_level_per_eV_per_atom": 1.09, "mean_states_per_eV_per_atom_in_ranges_from_the_fermi_level": {"−1.5 to 0 eV": 1.78, "−0.3 to 0 eV": 1.66, "0 to 0.3 eV": 0.86, "0 to 1.5 eV": 0.39}, "shares_at_the_fermi_level_percent": {"Pd 4d": 87, "Au 5d": 5, "the rest": 7}, "states_at_the_fermi_level_per_eV_per_atom_of_its_element": {"Pd 4d": 1.23, "Au 5d": 0.26}}, "ground_state": {"method": "r²SCAN", "program": "our DFT code", "energy_above_hull_meV_per_atom": 17, "magnetic_order": "ferromagnetic", "kind_of_order_is_decided_in_this_method": false}, "notes_on_the_results": {"notes": ["Within 1.5 eV of the Fermi level the density of states, per eV and atom and averaged over about 0.1 eV, is highest (2.16) at −0.40 eV. Within 1.5 eV of the Fermi level it is lowest (0.24) at +0.75 eV.", "The remaining notes are on the crystal's structure and ground state.", "The magnetic order is undecided, since the lowest states are too close to rank with confidence. DFT often gives a metal weak moments that the real one lacks, so this one's may not be real."]}, "run_times": {"this_property": ["Our DFT code, r²SCAN single point with density of states (9 atoms, 405 k-points, 2,560-point k-mesh for the density of states, spin-polarised): 42 s on 16 vCPUs (AMD EPYC)."]}}